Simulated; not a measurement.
{"formula": "Sc6As3PS2", "space_group": "C2/m", "property": "relaxed structure and formation energy", "method": {"name": "r²SCAN", "program": "dft", "known_error": "On compounds other than oxides and halides in our tests, it missed measured formation enthalpies by 0.06 eV per atom and volumes by 1.6% on average. Its competing phases and elements may have used any of our builds. Put on one zero, their energies agreed within 0.13 meV per atom in nine of ten, but about one magnetic run in fifty ended in another state."}, "notes": ["A learned potential took the relaxation's first steps, and DFT finished it. No distortion of lower symmetry was looked for, except any that an order of spins or orbitals brings, so the crystal may be unstable against one.", "The hull is built from a list of measured and predicted phases of these elements, in the same method. Most of those were relaxed by a learned potential and then loosely by DFT, which in a few left the potential's cell as it was.", "In our tests the cohesive energies of 22 transition metals missed by 0.4 eV per atom on average, and a compound carries its elements' errors in proportion.", "The states at the Fermi level are averaged over about 0.1 eV.", "A label such as Sc1 counts that element's sites, in the structure's order.", "The formation energy is relative to hcp Sc (ferromagnetic in r²SCAN, unlike the real metal; the moments lower that metal by about 40 meV per Sc atom), black As (not its usual form), black P (measured enthalpies usually start from red P or else from white P, which lies higher) and orthorhombic S₈.", "Our list of phases has no other structure of this formula, so none was compared."], "structure": {"cell": {"a": 16.541, "b": 3.793, "c": 7.586, "beta": 103.28}, "sites": [["Sc", "4i", 0.1638, 0, 0.582], ["Sc", "4i", 0.1659, 0, 0.0836], ["Sc", "4i", 0.4999, 0, 0.2565], ["As", "2a", 0, 0, 0], ["As", "4i", 0.3321, 0, 0.667], ["P", "2c", 0, 0, 0.5], ["S", "4i", 0.3324, 0, 0.1644]], "relaxed_in": "r²SCAN", "before_relaxation": {"source": "a calculated one from the Alexandria database", "space_group": "C2/m", "cell": {"a": 16.568, "b": 3.8, "c": 7.598, "beta": 103.33}, "sites": [["Sc", "4i", 0.1635, 0, 0.583], ["Sc", "4i", 0.1662, 0, 0.0825], ["Sc", "4i", 0.4994, 0, 0.2571], ["As", "2a", 0, 0, 0], ["As", "4i", 0.3322, 0, 0.6669], ["P", "2c", 0, 0, 0.5], ["S", "4i", 0.3324, 0, 0.1646]]}}, "values": {"formation_energy_eV_per_atom": -1.815, "energy_above_hull_meV_per_atom": 8, "cohesive_energy_eV_per_atom": 5.32, "band_gap_eV": 0.0, "states_at_fermi_level_per_eV_per_atom": 0.29, "unenhanced_sommerfeld_coefficient_mJ_per_K2_per_mol_of_atoms": 0.67, "density_g_per_cm3": 4.23, "volume_Å3_per_atom": 19.3, "magnetic_order": "none", "dimensions_of_bonding": 3, "is_polar": false, "nearest_neighbours_Å": {"Sc–P": 2.64, "Sc–As": 2.67, "Sc–S": 2.68}, "neighbours": {"Sc1": "1 P at 2.64 Å, 3 As (2 at 2.69 and 1 at 2.71 Å) and 2 S at 2.69 Å [ScPAs₃S₂ octahedron]", "Sc2": "3 As at 2.67 Å and 3 S at 2.68 Å [ScAs₃S₃ octahedron]", "Sc3": "2 P at 2.65 Å, 1 S at 2.70 Å, 3 As (1 at 2.71 and 2 at 2.72 Å) and 12 Sc at 3.69 to 3.89 Å [ScP₂SAs₃ octahedron]", "As1 and As2": "6 Sc at 2.67 to 2.72 Å", "P": "6 Sc (2 at 2.64 and 4 at 2.65 Å)", "S": "6 Sc (3 at 2.68, 2 at 2.69 and 1 at 2.70 Å)"}, "lowest_mixture_of_other_formulas": [{"formula": "Sc5As4S", "space_group": "I4/m", "share_of_atoms": 0.417, "formation_energy_eV_per_atom": -1.726, "structure_is_by_analogy": true}, {"formula": "Sc2PS", "space_group": "R-3m", "share_of_atoms": 0.333, "formation_energy_eV_per_atom": -1.966, "structure_is_by_analogy": true}, {"formula": "Sc3As2S", "space_group": "Immm", "share_of_atoms": 0.25, "formation_energy_eV_per_atom": -1.797, "structure_is_from": "OQMD"}], "energy_above_that_mixture_meV_per_atom": 8}, "notes_on_the_results": {"notes": ["Through its 3 As, 1 P and 2 S, Sc1 shares edges with 12 Sc, and corners with 6 Sc (Sc–P/As/S–Sc 178 to 180°). Through its 3 As and 3 S, Sc2 shares edges with 12 Sc, and corners with 6 Sc (Sc–As/S–Sc 178 to 180°). Through its 3 As, 2 P and 1 S, Sc3 shares edges with 12 Sc, and corners with 6 Sc (Sc–P/S/As–Sc 178 to 180°).", "No lower state came from starting with parallel spins."]}, "run_times": {"relaxation_and_ground_state": ["The learned potential PET-MAD, first guess at the structure, which DFT may not use (12 atoms): 14 s on 4 vCPUs (AMD EPYC).", "r²SCAN single point, 2 runs (12 atoms): 12 s (135 k-points, light settings) and 15 s (36 k-points, spin-polarised) on 4 vCPUs (AMD EPYC).", "r²SCAN single point, 3 runs (12 atoms): from 8 s (135 k-points, spin-polarised, light settings) to 14 s (450 k-points) on 16 vCPUs (AMD EPYC), summing to 30 s.", "r²SCAN relaxation (12 atoms, 200 k-points, 4 steps): 12 s on 16 vCPUs (AMD EPYC).", "r²SCAN single point with band energies (12 atoms, 240 k-points, bands at 282 k-points): 16 s on 16 vCPUs (AMD EPYC).", "Together these used 18 vCPU-minutes."]}}